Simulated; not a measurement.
{"material": "amorphous SiO₂/largely crystalline HfO₂ with an oxide layer of 50% Cs and 50% Te", "family": "dipole layers between amorphous silica and largely crystalline hafnia", "design": {"dopant": "Te", "codopant": "Cs", "share": 50}, "added_cations_1e14_per_cm2": {"Cs": 3.63, "Te": 3.63}, "method": "Learned potentials made this structure. NEP89 quenched the two films, and PET-MAD relaxed them, and then, with every mass set to 25 u, melted the middle of the stack at 5000 K, held it at 3200 K for 4.5 ps, cooled it to 1400 K in 9 ps and then to 100 K, and relaxed it. r²SCAN at 500 eV (PAW, Γ point, dipole correction) then relaxed it for up to 12 steps, towards 0.12 eV/Å. Atoms tagged 0 stayed where the potentials put them, and those tagged 2 moved as one body. The undoped stacks' and crystalline oxides' values were calculated beforehand in the DFT code, with the same PAW files. A threshold shift is the vacuum step of a blank, which is the same stack with a layer of HfO₂, less this stack's.", "check_against_measurements": "This method missed its check: for six elements, differences between mean shifts were 0.32 V off, where 0.25 was allowed and predicting no change gives 0.44. That supports a large change's direction, and not its size. The other quantities are unchecked. No measured shift was compared for Cs. No measured shift was compared for Te.", "limits": "There is no silicon channel, gate metal or fixed charge, and the layer was put at the interface by hand. The potentials have no explicit long-range electrostatics. PET-MAD's energies favour large dipoles more than r²SCAN's do, so it probably exaggerates differences between layers. The slab's free faces can set its gap. The melt's height is fixed by an assumed volume for each oxide, which the added thickness mostly repeats.", "note": "This is one small glass. Its step scatters from glass to glass by 0.6 to 1.2 V, depending on the layer, so only the mean of many is a prediction. A state's shares are as the DFT code divides it among the atoms, and another division would give other shares.", "zero_of_the_shifts": "The blank only adds HfO₂ to HfO₂, which should shift nothing, yet its vacuum step lies 0.26 ± 0.05 V from that of the stack with no layer, for an unknown cause. So the zero of these shifts is unsure by about that much, and those from the blank were mostly more negative than the measured ones.", "threshold_shift_of_all_cells_V": {"mean": -1.445, "standard_error": 0.093, "cells": 127, "mean_from_the_stack_with_no_layer": -1.183}, "r2SCAN": {"vacuum_step_hafnia_less_silica_eV": 1.606, "slab_gap_eV": 2.536, "highest_filled_state_shares": {"O": 0.82, "Si": 0.0, "Hf": 0.03, "Cs": 0.01, "Te": 0.14}, "lowest_empty_state_shares": {"O": 0.67, "Si": 0.31, "Hf": 0.0, "Cs": 0.01, "Te": 0.01}, "threshold_shift_V": -2.613, "largest_force_left_eV_per_angstrom": 0.098, "dopants": {"Cs": {"effective_coordination_number": 4.65, "oxygen_bond_angstrom": 2.991, "share_of_its_oxygens_on_Si": 0.0, "share_of_its_oxygens_on_Hf": 0.64}, "Te": {"effective_coordination_number": 2.98, "oxygen_bond_angstrom": 1.892, "share_of_its_oxygens_on_Si": 0.0, "share_of_its_oxygens_on_Hf": 0.55}}, "Si_O_Si_bridges": 48, "oxygens_on_one_Si": 0, "O_O_bonds": 0}, "structure_from_the_learned_potentials": {"cell_angstrom": [10.5, 10.5, 30.0], "elements": "O Si O Si O O O O O O Si O Si O O O O Si O Si O O O Si O O Si O O O O Si Si Si O O Si O Si O O O O O O O Si Si Si O Si O Si Si O Si O O O O Si O Si Si O O O O O O Si O O Hf O O Hf Hf Hf Hf O Hf O O Hf O Hf Hf Hf Hf O Hf O O O Hf O O Hf Hf O O O O O O O O O O O Hf Hf O O O O O Hf O Hf Hf O Hf Hf O O O Hf O O O O O O O Hf O O O O O O O O O Cs O Te O O Cs Cs O Te Cs O O O Te Te O", "tags": "011100111010010010100100011001100000111000110001110100000111101111111011211212222112122221111221122112222122121211212221211211122221121111121211111111111111111111", "positions_angstrom": [[3.092, 1.121, 7.438], [0.379, 8.502, 11.24], [5.311, 5.973, 9.68], [5.876, 9.257, 10.724], [2.183, 6.984, 5.646], [3.866, 6.94, 7.687], [1.818, 2.177, 9.497], [10.231, 8.112, 9.813], [2.89, 0.704, 11.429], [9.058, 6.115, 8.356], [2.843, 9.816, 10.559], [5.565, 9.463, 7.279], [1.804, 0.98, 8.403], [0.107, 5.59, 10.272], [3.583, 2.873, 5.624], [0.832, 9.074, 6.285], [9.588, 1.485, 9.813], [8.568, 6.41, 6.845], [1.963, 10.094, 9.235], [7.041, 9.083, 7.841], [3.903, 4.361, 7.921], [10.379, 7.322, 12.269], [1.005, 6.893, 7.958], [4.42, 4.039, 6.406], [9.868, 6.897, 5.956], [5.847, 7.845, 11.542], [7.107, 1.43, 11.589], [9.535, 0.22, 5.277], [8.294, 2.97, 7.906], [0.65, 1.979, 11.851], [4.351, 9.416, 10.205], [8.001, 0.454, 5.81], [0.483, 0.132, 6.012], [3.167, 1.306, 5.833], [6.786, 10.088, 5.072], [8.024, 4.979, 6.223], [2.865, 5.015, 11.471], [6.849, 5.485, 11.803], [7.869, 4.249, 11.782], [7.524, 7.674, 7.087], [7.779, 2.079, 5.631], [0.487, 0.898, 7.458], [6.914, 9.081, 9.474], [9.274, 4.826, 12.49], [7.997, 10.326, 7.339], [5.934, 3.531, 6.613], [3.774, 6.914, 6.043], [8.358, 2.498, 9.416], [2.102, 2.098, 11.096], [2.022, 8.604, 11.306], [7.532, 3.424, 6.555], [4.216, 5.723, 12.075], [3.947, 5.738, 8.794], [5.308, 9.598, 5.682], [4.627, 8.132, 5.331], [0.841, 7.464, 6.434], [4.285, 0.281, 5.265], [7.045, 1.706, 9.98], [6.224, 0.052, 11.711], [10.376, 9.978, 11.601], [9.948, 1.01, 11.331], [4.343, 5.45, 5.579], [10.374, 6.661, 9.086], [5.551, 6.269, 11.266], [8.423, 3.837, 10.325], [1.53, 5.345, 12.361], [2.969, 3.39, 11.519], [2.787, 5.587, 9.94], [8.589, 1.099, 12.196], [1.712, 0.873, 5.2], [0.009, 5.719, 11.88], [7.99, 6.572, 19.354], [3.727, 3.078, 22.921], [6.661, 8.314, 19.517], [3.017, 7.181, 18.958], [8.927, 8.324, 24.876], [1.259, 8.39, 19.598], [10.224, 3.073, 24.504], [2.313, 8.326, 23.403], [4.976, 3.074, 24.506], [6.448, 10.074, 23.114], [6.578, 1.32, 19.746], [5.125, 1.318, 21.157], [8.976, 6.573, 22.918], [9.23, 10.073, 20.786], [8.927, 1.326, 24.876], [10.224, 6.573, 24.504], [10.225, 10.073, 24.505], [7.561, 1.324, 23.4], [1.275, 4.668, 19.544], [2.564, 8.296, 21.248], [4.039, 3.076, 20.792], [8.513, 6.471, 15.796], [8.976, 10.072, 22.919], [3.678, 8.327, 24.879], [9.219, 3.04, 20.803], [0.396, 6.533, 19.328], [3.678, 4.83, 24.88], [2.312, 4.827, 23.404], [4.059, 6.633, 20.769], [3.294, 9.745, 15.338], [0.868, 4.824, 24.926], [3.678, 1.327, 24.879], [8.928, 4.825, 24.877], [1.199, 6.576, 23.115], [2.691, 10.037, 19.265], [8.978, 3.074, 22.918], [6.121, 8.323, 24.924], [10.328, 8.326, 21.054], [6.449, 3.073, 23.115], [1.566, 4.558, 17.467], [4.975, 10.073, 24.505], [6.605, 4.82, 19.527], [7.83, 8.355, 21.246], [6.12, 1.323, 24.927], [7.823, 4.776, 21.241], [1.198, 3.074, 23.117], [1.199, 10.076, 23.116], [7.562, 4.824, 23.401], [7.828, 1.318, 21.318], [2.311, 1.325, 23.404], [9.306, 6.54, 20.811], [0.147, 10.081, 19.246], [7.561, 8.324, 23.401], [4.013, 10.081, 20.8], [2.589, 4.983, 21.105], [2.58, 1.27, 21.242], [3.727, 10.075, 22.92], [4.975, 6.573, 24.504], [6.448, 6.573, 23.114], [3.727, 6.577, 22.92], [3.632, 7.156, 15.931], [7.879, 10.16, 19.287], [0.87, 8.324, 24.928], [5.141, 8.37, 21.008], [10.339, 4.761, 21.043], [1.324, 1.288, 19.555], [5.428, 2.993, 19.253], [0.116, 3.021, 19.264], [0.87, 1.323, 24.928], [6.671, 8.107, 17.405], [6.12, 4.823, 24.926], [5.408, 10.157, 19.205], [1.497, 1.535, 17.452], [7.898, 2.958, 19.272], [1.433, 3.035, 15.14], [0.729, 6.357, 15.377], [6.965, 2.935, 12.311], [3.965, 8.293, 14.342], [1.532, 8.501, 17.352], [2.663, 3.022, 19.357], [9.182, 3.517, 16.658], [6.043, 0.363, 16.227], [5.489, 6.571, 19.322], [6.748, 6.532, 16.296], [0.443, 0.028, 15.254], [5.753, 8.613, 14.463], [10.345, 1.305, 21.049], [6.742, 4.991, 17.448], [3.386, 8.47, 17.469], [2.423, 3.019, 16.696], [5.102, 4.819, 21.007]]}, "structure_after_r2SCAN": {"cell_angstrom": [10.5, 10.5, 30.0], "elements": "O Si O Si O O O O O O Si O Si O O O O Si O Si O O O Si O O Si O O O O Si Si Si O O Si O Si O O O O O O O Si Si Si O Si O Si Si O Si O O O O Si O Si Si O O O O O O Si O O Hf O O Hf Hf Hf Hf O Hf O O Hf O Hf Hf Hf Hf O Hf O O O Hf O O Hf Hf O O O O O O O O O O O Hf Hf O O O O O Hf O Hf Hf O Hf Hf O O O Hf O O O O O O O Hf O O O O O O O O O Cs O Te O O Cs Cs O Te Cs O O O Te Te O", "tags": "011100111010010010100100011001100000111000110001110100000111101111111011211212222112122221111221122112222122121211212221211211122221121111121211111111111111111111", "positions_angstrom": [[3.092, 1.121, 7.438], [0.41, 8.495, 11.241], [5.319, 5.981, 9.652], [5.892, 9.251, 10.733], [2.183, 6.984, 5.646], [3.866, 6.94, 7.687], [1.825, 2.18, 9.481], [10.236, 8.11, 9.814], [2.896, 0.699, 11.391], [9.058, 6.115, 8.356], [2.864, 9.806, 10.54], [5.565, 9.463, 7.279], [1.804, 0.98, 8.403], [0.116, 5.595, 10.284], [3.583, 2.873, 5.624], [0.832, 9.074, 6.285], [9.621, 1.466, 9.794], [8.568, 6.41, 6.845], [1.993, 10.085, 9.202], [7.041, 9.083, 7.841], [3.903, 4.361, 7.921], [10.421, 7.324, 12.272], [1.005, 6.893, 7.958], [4.42, 4.039, 6.406], [9.868, 6.897, 5.956], [5.874, 7.835, 11.521], [7.132, 1.426, 11.585], [9.535, 0.22, 5.277], [8.294, 2.97, 7.906], [0.667, 2.001, 11.829], [4.377, 9.422, 10.189], [8.001, 0.454, 5.81], [0.483, 0.132, 6.012], [3.167, 1.306, 5.833], [6.786, 10.088, 5.072], [8.024, 4.979, 6.223], [2.899, 5.008, 11.473], [6.903, 5.481, 11.72], [7.917, 4.244, 11.776], [7.524, 7.674, 7.087], [7.779, 2.079, 5.631], [0.487, 0.898, 7.458], [6.923, 9.08, 9.462], [9.307, 4.823, 12.493], [7.997, 10.326, 7.339], [5.934, 3.531, 6.613], [3.774, 6.914, 6.043], [8.398, 2.487, 9.418], [2.121, 2.1, 11.087], [2.052, 8.578, 11.253], [7.532, 3.424, 6.555], [4.266, 5.691, 12.048], [3.947, 5.738, 8.794], [5.308, 9.598, 5.682], [4.627, 8.132, 5.331], [0.841, 7.464, 6.434], [4.285, 0.281, 5.265], [7.079, 1.706, 9.972], [6.252, 0.05, 11.695], [10.438, 9.986, 11.572], [9.984, 1.008, 11.325], [4.343, 5.45, 5.579], [10.376, 6.657, 9.102], [5.582, 6.263, 11.249], [8.484, 3.821, 10.322], [1.567, 5.329, 12.354], [3.007, 3.382, 11.485], [2.794, 5.583, 9.934], [8.616, 1.083, 12.167], [1.712, 0.873, 5.2], [0.049, 5.719, 11.905], [7.878, 6.622, 19.615], [3.606, 3.137, 23.18], [6.55, 8.35, 19.782], [2.921, 7.284, 19.173], [8.807, 8.383, 25.134], [1.118, 8.451, 19.874], [10.103, 3.132, 24.762], [2.192, 8.385, 23.662], [4.855, 3.133, 24.764], [6.327, 10.133, 23.372], [6.449, 1.372, 20.007], [5.008, 1.369, 21.41], [8.856, 6.632, 23.176], [9.102, 10.14, 21.047], [8.806, 1.385, 25.134], [10.103, 6.632, 24.762], [10.105, 10.132, 24.763], [7.44, 1.383, 23.659], [1.14, 4.727, 19.82], [2.444, 8.357, 21.489], [3.919, 3.135, 21.053], [8.298, 6.428, 15.956], [8.855, 10.132, 23.177], [3.558, 8.386, 25.138], [9.093, 3.097, 21.071], [0.282, 6.6, 19.585], [3.557, 4.889, 25.138], [2.191, 4.886, 23.663], [3.95, 6.686, 21.043], [3.158, 9.85, 15.279], [0.748, 4.883, 25.184], [3.557, 1.386, 25.137], [8.807, 4.884, 25.135], [1.078, 6.635, 23.373], [2.596, 10.058, 19.482], [8.857, 3.133, 23.176], [6.0, 8.382, 25.182], [10.209, 8.394, 21.319], [6.329, 3.132, 23.374], [1.405, 4.635, 17.721], [4.855, 10.132, 24.763], [6.483, 4.866, 19.805], [7.715, 8.419, 21.487], [5.999, 1.382, 25.185], [7.712, 4.832, 21.493], [1.078, 3.133, 23.375], [1.078, 10.135, 23.374], [7.442, 4.883, 23.659], [7.712, 1.368, 21.562], [2.19, 1.384, 23.663], [9.186, 6.598, 21.079], [0.034, 10.149, 19.512], [7.44, 8.383, 23.659], [3.902, 10.132, 21.065], [2.473, 5.067, 21.345], [2.468, 1.312, 21.469], [3.606, 10.134, 23.179], [4.854, 6.632, 24.762], [6.327, 6.632, 23.372], [3.607, 6.636, 23.178], [3.476, 7.275, 16.199], [7.765, 10.219, 19.52], [0.749, 8.383, 25.186], [5.03, 8.42, 21.266], [10.227, 4.819, 21.306], [1.196, 1.363, 19.822], [5.293, 3.051, 19.515], [-0.016, 3.078, 19.523], [0.749, 1.382, 25.186], [6.604, 8.111, 17.642], [5.999, 4.882, 25.184], [5.286, 10.194, 19.455], [1.398, 1.628, 17.7], [7.77, 3.012, 19.535], [1.364, 3.134, 15.39], [0.529, 6.454, 15.691], [7.006, 2.935, 12.293], [3.815, 8.281, 14.55], [1.401, 8.603, 17.581], [2.528, 3.102, 19.618], [9.036, 3.479, 16.948], [6.099, 0.211, 16.467], [5.365, 6.619, 19.572], [6.575, 6.52, 16.571], [0.389, 0.11, 15.572], [5.611, 8.58, 14.606], [10.234, 1.369, 21.311], [6.642, 5.007, 17.72], [3.24, 8.587, 17.774], [2.306, 3.129, 16.969], [4.988, 4.876, 21.279]]}, "run_times": ["melt and quench of 2 cells with the learned potential PET-MAD, 64 runs (162 atoms): 2,031 to 5,428 s each on 4 vCPUs (AMD EPYC, Intel Xeon).", "r²SCAN relaxation, 127 runs (162 atoms): 138 to 1,164 s each on 16 vCPUs (AMD EPYC, Intel Xeon).", "HSE06 single point, 4 runs (162 atoms): 661 to 1,314 s each on 16 vCPUs (AMD EPYC, Intel Xeon)."]}